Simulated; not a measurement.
{"formula": "NiCu3Ga2", "space_group": "C2/m", "property": "orbital make-up of the electronic states", "method": {"name": "r²SCAN, with Löwdin's projections of the states", "program": "our DFT code", "known_error": "In our tests on 61 crystals, our DFT code and VASP agreed within 0.05 eV on a centre and 1 point on a share nine times in ten, but another choice of orbitals often changes a share by 10 to 60% of itself, and typically moves a centre by 0.1 eV, or by 0.3 for an early metal's d and 0.7 for a metal's p."}, "notes": ["Our DFT code projects the states on free atoms' orbitals, made orthogonal by Löwdin's method, and our own script averages over energy, so counts and shares are approximate.", "A shell's centre is the mean energy of the middle 80% of its filled states, over all its element's atoms, and its marks are the means around their 10% and 90% points. Its count includes its share of the bonds, so a formally empty shell has one too.", "Energies are from the Fermi level, and states are counted down to −12 eV, or −17 for Ga 4s and Ga 4p. A shell may have gaps between its marks, so its centre is a mean and needn't be a level. Weight in a distant band can pull a mark far out, and the centre too.", "Densities of states are of both spins, and are converged to about 5%, except beside narrow peaks and in dips. Those at the Fermi level are averaged over about 0.1 eV, so beside a steep edge they take in its tail.", "The rest of the states lies in shells that aren't named, such as most elements' outer s, or in no orbital, as between the atoms. Most metals' empty p shells aren't projected on, so their neighbours' counts and shares take in part of that weight."], "structure": {"cell": {"a": 11.39, "b": 3.48, "c": 8.288, "beta": 115.87}, "sites": [["Ni", "4i", 0.1262, 0, 0.0999], ["Cu", "4i", 0.0451, 0, 0.3781], ["Cu", "4i", 0.2878, 0, 0.621], ["Cu", "4i", 0.3766, 0, 0.3803], ["Ga", "4i", 0.2096, 0, 0.8605], ["Ga", "4i", 0.4813, 0, 0.1423]], "relaxed_in": "r²SCAN", "starting_structure": "a calculated one from the Alexandria database"}, "values": {"filled_shells": {"Ni 3d": {"electrons_per_atom": 8.9, "centre_eV": -2.01, "lower_mark_eV": -3.6, "upper_mark_eV": -0.9}, "Cu 3d": {"electrons_per_atom": 9.8, "centre_eV": -3.23, "lower_mark_eV": -4.6, "upper_mark_eV": -2.0}, "Ga 4s": {"electrons_per_atom": 1.2, "centre_eV": -7.07, "lower_mark_eV": -10.9, "upper_mark_eV": -1.7}, "Ga 4p": {"electrons_per_atom": 2.5, "centre_eV": -4.51, "lower_mark_eV": -9.1, "upper_mark_eV": -0.8}}, "states_at_the_fermi_level_per_eV_per_atom": 0.32, "mean_states_per_eV_per_atom_in_ranges_from_the_fermi_level": {"−1.5 to 0 eV": 0.53, "−0.3 to 0 eV": 0.37, "0 to 0.3 eV": 0.31, "0 to 1.5 eV": 0.25}, "shares_at_the_fermi_level_percent": {"Ga 4p": 32, "Ni 3d": 23, "Cu 3d": 16, "Ga 4s": 9, "the rest": 21}, "states_at_the_fermi_level_per_eV_per_atom_of_its_element": {"Ni 3d": 0.44, "Cu 3d": 0.1, "Ga 4s": 0.087, "Ga 4p": 0.31}}, "ground_state": {"method": "r²SCAN", "program": "our DFT code", "energy_above_hull_meV_per_atom": 100, "magnetic_order": "none"}, "notes_on_the_results": {"notes": ["Within 1.5 eV of the Fermi level the density of states, per eV and atom and averaged over about 0.1 eV, is highest (1.42) at the lower end of that range. Within 1.5 eV of the Fermi level it is lowest (0.20) at +1.05 eV."]}, "run_times": {"this_property": ["Our DFT code, r²SCAN single point with density of states (12 atoms, 11×11×11 k-mesh, 21×21×21 k-mesh for the density of states): 6.4 min on 16 vCPUs (Intel Xeon)."]}}